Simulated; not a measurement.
{"formula": "SrAl2P2", "space_group": "P6_3/mmc", "property": "refractive index and optical absorption", "method": {"name": "r²SCAN by independent particles, moved to HSE06's gap, without excitons, local fields, phonons or spin–orbit coupling", "program": "dft", "known_error": "In our tests on 54 crystals with direct gaps over 1.2 eV, it missed the refractive index measured below the gap by 3% on average, while Abbe numbers were about a quarter too high, and absorption near the edge was often only half the measured."}, "caution": "Some of these results are doubtful; see the notes after them.", "structure": {"cell": {"a": 3.903, "c": 17.29}, "sites": [["Sr", "2a", 0, 0, 0], ["Al", "4f", "1/3", "2/3", 0.1752], ["P", "4f", "1/3", "2/3", 0.6193]], "relaxed_in": "r²SCAN", "starting_structure": "a guess, made by putting other elements into another crystal's structure, and relaxing or resizing it with learned potentials"}, "values": {"refractive_index_at_long_wavelengths": 2.99, "electronic_permittivity": 8.95, "refractive_index_at_589_nm": 3.6, "refractive_index_at_589_nm_by_polarisation": {"across c": 3.34, "along c": 4.08}, "birefringence_at_long_wavelengths": 0.13, "birefringence_at_589_nm": 0.741, "abbe_number": null, "onset_of_direct_absorption_at_1_per_μm_eV": 2.07, "onset_above_band_gap_eV": 1.39, "onset_of_direct_absorption_at_10_per_μm_eV": 2.35, "direct_absorption_at_589_nm_per_μm": 1.6, "efficiency_of_an_ideal_solar_cell_0.5_μm_thick_by_direct_absorption_percent": 4.4}, "ground_state": {"method": "r²SCAN", "program": "dft", "energy_above_hull_meV_per_atom": 52, "magnetic_order": "none"}, "notes_on_the_results": {"notes": ["Every transition is moved up by 0.29 eV, which makes the least direct gap 2.04 eV, as in HSE06. The band gap in HSE06 is 0.68 eV, and without phonons nothing is absorbed between the two.", "The transition across r²SCAN's least direct gap, at Γ, is allowed: its Kane energy 2|p|²/m is 4.98 eV, as a mean over polarisations (0.00 across c and 15 along c).", "Some polarisation reaches 1 per μm at 2.04 eV, and at 2.28 eV all of them do, a spread of 0.24 eV. By axis, it is first reached at 2.28 eV across c and 2.04 eV along c.", "Up to 9 eV, the mean ε₂, smoothed by 0.1 eV, has peaks of 16 at 3.9 eV and 16 at 5.1 eV.", "Light of 589 nm lies above the direct gap, so the index there is the real part of a complex one, which we haven't tested and which can change fast with the wavelength. The mean index rises by 0.3418 from 656 to 486 nm, for an Abbe number of 7.6, which doesn't count, since the crystal absorbs at or near those wavelengths.", "Sunlight (AM1.5G) offers 61.0 mA/cm² above the band gap of 0.68 eV, of which a film 500 nm thick on a mirror, with no reflection at its front, absorbs 12.9 by direct transitions. With only the radiative loss of a perfect absorber with that gap, a film's efficiency would be 4.4%. With so indirect a gap a real film also absorbs with a phonon's help, as silicon does, and could be far more efficient.", "The onsets share the error of HSE06's gap. In our tests on 27 semiconductors to which it gave under 1 eV, HSE06 missed the measured gap by 0.2 eV on average.", "The remaining notes are on the crystal's structure and ground state.", "In r²SCAN, a gap as narrow as this crystal's is often half the real one, or less."]}, "run_times": {"this_property": ["HSE06 single point with band energies (10 atoms, 98 k-points, bands at 3 k-points): 14 s on 16 vCPUs (AMD EPYC).", "r²SCAN single point with independent-particle optics (10 atoms, 162 k-points, 79 bands, k·p interpolation between the k-points): 43 s on 4 vCPUs (AMD EPYC).", "r²SCAN single point with independent-particle optics (10 atoms, 162 k-points, 1 k-point for the optics, 28 empty bands): 10 s on 4 vCPUs (AMD EPYC).", "Together these used 7.3 vCPU-minutes."]}}